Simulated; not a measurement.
{"material": "amorphous Ge₂₆S₅₈Te₁₆", "family": "selector and phase-change alloys", "design": {"base": "S", "second": "Ge", "second_percent": 26, "third": "Te", "third_percent": 16, "fourth": null, "fourth_percent": 0}, "nominal_atomic_percent": {"Ge": 26.0, "S": 58.0, "Te": 16.0}, "method": "One cell of this glass, which learned potentials quenched from the melt and DFT then relaxed. One cell's values scatter about the glass's. The melts were cooled under a load, which was chosen to bring six trial glasses near their measured densities. So fast a quench leaves more disorder than a real glass has, and the composition may really crystallise or unmix. VASP then calculated the cells in r²SCAN+rVV10 at one k-point, without spin. A learned potential proposes how the ions follow a strain or a field, and directions in which it slides are pinned. That can leave one cell's modulus a fifth too high. The moduli are Voigt's averages, an upper bound. Neighbours are counted within 0.4 Å of the sum of their covalent radii but not across four-membered rings, and their means are over the atoms. The mean bond length averages each kind of bond's median. The formation energy is from the elements' crystals and molecules, with no correction. The electrons' responses are plain r²SCAN's. The spectrum is of independent electrons on a finer mesh, with the empty bands raised by HSE06's shift. Tauc's line is fitted where α is 100,000 to 400,000 per cm. The index is at 1550 nm, from that spectrum alone. The index leaves out the defects' absorption, below the Tauc gap or under 0.25 eV in r²SCAN. A nearly gapless cell's index can be a fifth from the others'.", "check_against_measurements": {"summary": "Against measurements on chalcogenide films and glasses, this method's mean error, and its root-mean-square error in a change, were: density 3% low and 4% (32 cases, and 1 with no value); Young's modulus 14% low and 20% (32 cases); index 7% high and 11% (18 cases); dielectric constant κ 4% high and 24% (8 cases, and 2 with no value); Tauc gap 22% low and 29% (27 cases). Over amorphous materials of all sorts, they were 1% high and 2% for 50 bond lengths, and 1% high and 13% for 53 coordination numbers. Between like materials the Tauc gap did no better than predicting no change. There were too few cases to judge dielectric constant κ. No formation energy or thermal conductivity was compared.", "properties": {"density": {"bar": "met", "least_change_taken_as_resolved": "10%"}, "Young's modulus": {"bar": "missed, with an error in a change of 20%, against a bar of 13% and 44% for predicting no change", "least_change_taken_as_resolved": "22%"}, "refractive index": {"bar": "missed, with an error in a change of 11%, against a bar of 3.5% and 22% for predicting no change", "least_change_taken_as_resolved": "13%"}, "mean bond length": {"bar": "missed, with an error in a change of 2.7% among films, against a bar of 2% and 22% for predicting no change", "least_change_taken_as_resolved": "4%"}, "mean coordination number": {"bar": "missed, with an error in a change of 13% (15% among films), against a bar of 10% and 69% for predicting no change", "least_change_taken_as_resolved": "17%"}}, "failed": {"Tauc gap, between like materials": "an error in a change of 29%, against a bar of 9% and 24% for predicting no change"}}, "atoms_in_the_cell": {"Ge": 26, "S": 58, "Te": 16}, "density_g_per_cm3": 3.405, "youngs_modulus_gpa": 20.348, "mean_coordination": 2.56, "mean_bond_length_angstrom": 2.314, "formation_energy_ev_per_atom": -0.193, "refractive_index": 2.469, "tauc_gap_ev": 1.383, "bulk_modulus_gpa": 13.565, "shear_modulus_gpa": 8.139, "hse06_gap_between_levels_at_gamma_ev": 0.863, "failures": ["It gave no response to a field. Its ε∞ was very uneven or far too large, as a level in the gap can make it, and is left out."], "structure_from_the_learned_potential": {"cubic_cell_side_angstrom": 14.073, "positions_angstrom": {"Ge": [[8.699, 0.39, 14.009], [12.215, 2.12, 4.348], [13.82, 11.73, 6.287], [13.189, 5.192, 3.376], [3.984, 5.256, 11.227], [8.429, 5.709, 2.612], [3.223, 3.133, 8.435], [2.653, 11.227, 8.344], [0.711, 8.152, 2.643], [0.006, 13.234, 3.146], [10.595, 5.101, 5.462], [10.645, 5.008, 9.071], [3.638, 1.776, 11.488], [7.423, 8.849, 1.635], [4.141, 12.369, 11.201], [5.186, 9.285, 7.014], [2.849, 7.531, 5.371], [5.689, 12.526, 7.692], [0.813, 10.696, 1.137], [11.474, 0.023, 0.989], [4.714, 6.091, 7.941], [2.589, 4.331, 3.794], [7.546, 11.731, 1.931], [4.664, 1.512, 3.184], [6.592, 13.855, 4.52], [11.398, 13.431, 6.475]], "S": [[6.238, 7.322, 6.907], [4.127, 14.052, 12.67], [8.182, 12.414, 3.963], [1.479, 2.556, 7.213], [3.907, 6.135, 4.005], [6.837, 1.788, 3.566], [11.693, 11.282, 5.815], [1.486, 12.803, 1.509], [10.846, 13.628, 9.809], [8.822, 4.36, 4.371], [0.644, 4.491, 4.859], [13.473, 13.706, 7.271], [2.605, 6.698, 7.423], [6.881, 4.536, 1.573], [7.956, 1.887, 12.64], [4.031, 9.578, 8.927], [2.337, 4.632, 9.881], [6.818, 10.767, 6.905], [5.818, 10.33, 2.062], [0.129, 10.822, 13.11], [0.172, 6.175, 1.664], [3.416, 2.491, 4.72], [11.149, 4.175, 12.412], [9.832, 13.695, 8.066], [4.002, 1.282, 9.366], [0.783, 10.269, 7.62], [13.175, 1.327, 0.401], [0.748, 8.027, 4.852], [4.999, 3.97, 7.381], [7.567, 7.593, 3.455], [4.007, 1.987, 1.118], [12.092, 12.512, 2.42], [11.967, 3.465, 6.144], [9.746, 1.195, 1.751], [9.968, 6.122, 1.109], [13.196, 9.641, 2.214], [12.469, 8.553, 9.249], [6.019, 12.598, 9.932], [1.043, 11.821, 4.526], [11.793, 6.633, 4.36], [4.327, 10.706, 12.648], [6.647, 0.227, 6.731], [10.448, 13.168, 13.323], [9.125, 10.272, 1.309], [5.409, 6.457, 10.033], [0.198, 1.213, 4.021], [11.969, 3.486, 2.569], [9.722, 2.97, 9.232], [4.572, 13.396, 3.651], [3.921, 9.469, 5.207], [3.594, 12.645, 6.936], [6.913, 13.229, 0.432], [2.393, 9.149, 1.587], [4.951, 3.463, 12.148], [9.781, 6.072, 7.309], [2.127, 12.271, 10.241], [10.65, 0.579, 4.73], [3.012, 6.621, 12.683]], "Te": [[0.382, 8.123, 10.548], [2.484, 3.886, 1.209], [1.156, 2.51, 11.925], [8.943, 4.1, 13.791], [4.637, 6.061, 0.394], [8.74, 8.535, 9.765], [6.965, 7.555, 13.425], [11.143, 2.05, 10.969], [13.984, 0.146, 12.484], [13.349, 8.545, 12.983], [12.051, 10.963, 9.757], [9.905, 6.333, 11.191], [13.678, 2.354, 8.86], [13.247, 5.022, 9.229], [6.445, 9.703, 11.738], [9.845, 10.45, 11.341]]}}, "structure_relaxed_by_dft": {"cubic_cell_side_angstrom": 14.134, "positions_angstrom": {"Ge": [[8.811, 0.367, 14.052], [12.303, 2.144, 4.422], [13.864, 11.827, 6.359], [13.272, 5.235, 3.455], [3.989, 5.249, 11.298], [8.539, 5.435, 2.358], [3.211, 3.186, 8.503], [2.64, 11.365, 8.408], [0.702, 8.257, 2.692], [0.012, 13.324, 3.235], [10.599, 5.062, 5.421], [10.667, 4.942, 9.043], [3.707, 1.862, 11.613], [7.425, 8.785, 1.532], [4.214, 12.519, 11.216], [5.144, 9.396, 7.072], [2.803, 7.605, 5.457], [5.682, 12.653, 7.678], [0.833, 10.824, 1.181], [11.579, 0.067, 1.01], [4.642, 6.203, 8.038], [2.583, 4.346, 3.976], [7.625, 11.709, 1.913], [4.588, 1.49, 3.189], [6.586, 13.89, 4.444], [11.43, 13.526, 6.509]], "S": [[6.195, 7.429, 7.007], [4.266, 0.031, 12.729], [8.229, 12.474, 3.938], [1.505, 2.567, 7.276], [3.926, 6.139, 4.186], [6.798, 1.737, 3.429], [11.754, 11.378, 5.818], [1.488, 12.934, 1.581], [10.8, 13.637, 9.848], [8.914, 4.229, 4.225], [0.617, 4.538, 5.006], [13.502, 13.821, 7.309], [2.535, 6.839, 7.533], [7.237, 4.098, 1.187], [8.087, 1.786, 12.582], [4.029, 9.716, 9.001], [2.33, 4.677, 9.942], [6.783, 10.871, 6.884], [5.888, 10.31, 2.1], [0.182, 10.935, 13.203], [0.168, 6.251, 1.731], [3.442, 2.477, 4.824], [11.339, 4.058, 12.508], [9.845, 13.795, 8.08], [4.123, 1.41, 9.483], [0.756, 10.386, 7.742], [13.341, 1.318, 0.474], [0.703, 8.073, 4.907], [4.961, 4.109, 7.424], [7.527, 7.279, 3.178], [3.666, 1.937, 1.2], [12.137, 12.642, 2.512], [12.017, 3.5, 6.204], [9.842, 1.321, 1.669], [10.109, 5.893, 0.858], [13.268, 9.771, 2.265], [12.771, 8.469, 9.39], [6.071, 12.721, 9.913], [1.054, 11.901, 4.607], [11.764, 6.644, 4.318], [4.361, 10.831, 12.65], [6.645, 0.261, 6.654], [10.571, 13.172, 13.448], [9.168, 10.19, 1.305], [5.315, 6.601, 10.135], [0.223, 1.227, 4.147], [12.129, 3.488, 2.607], [9.714, 2.943, 9.368], [4.545, 13.411, 3.629], [3.866, 9.552, 5.26], [3.575, 12.759, 6.956], [7.026, 13.234, 0.415], [2.408, 9.265, 1.687], [5.085, 3.557, 12.227], [9.688, 5.948, 7.268], [2.175, 12.468, 10.292], [10.698, 0.636, 4.741], [2.897, 6.494, 12.828]], "Te": [[0.658, 8.138, 10.69], [2.298, 3.94, 1.371], [1.278, 2.599, 12.196], [9.005, 4.244, 13.369], [4.227, 6.072, 0.625], [8.762, 8.615, 9.703], [6.688, 7.608, 13.424], [11.287, 1.95, 10.96], [0.029, 0.195, 12.599], [13.629, 8.599, 13.07], [12.188, 10.835, 9.725], [9.917, 6.465, 11.074], [13.715, 2.364, 8.93], [13.253, 5.03, 9.322], [6.462, 9.792, 11.759], [9.956, 10.441, 11.331]]}}, "run_times": ["melt and quench on a learned NEP in LAMMPS, and an anneal on PET-MAD-S 1.6, 6 runs (100 atoms): 1,332 to 1,372 s each on 4 vCPUs (AMD EPYC).", "r²SCAN+rVV10 relaxation in VASP, 6 runs (100 atoms): 454 to 1,043 s each on 16 vCPUs (AMD EPYC, Intel Xeon).", "r²SCAN response to a field in VASP, 4 runs (100 atoms): 1,489 to 3,418 s each on 16 vCPUs (AMD EPYC, Intel Xeon).", "r²SCAN+rVV10 force constants in VASP, 4 runs (100 atoms): 488 to 797 s each on 16 vCPUs (AMD EPYC, Intel Xeon).", "r²SCAN+rVV10 elastic constants in VASP, 6 runs (100 atoms): 660 to 2,412 s each on 16 vCPUs (AMD EPYC, Intel Xeon).", "HSE06 levels in VASP, 4 runs (100 atoms): 179 to 218 s each on 16 vCPUs (AMD EPYC, Intel Xeon).", "r²SCAN optical spectrum in VASP, 4 runs (100 atoms): 367 to 745 s each on 16 vCPUs (AMD EPYC, Intel Xeon)."]}